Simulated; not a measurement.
{"formula": "CaY2Cu3", "space_group": "P4/mmm", "property": "surface energy and work function", "of": {"face": "(0 0 1)", "termination": "half a plane of Ca, with Cu at 1.95 Å beneath it as cut"}, "method": {"name": "r²SCAN on a slab", "program": "dft", "known_error": "In our r²SCAN tests, work functions were 0.2 eV too low on average and up to 0.7 (37 faces of 16 crystals), and five elements' mean surface energies within 21% of measurement; compounds' are untested."}, "notes": ["The surface stress is rough: in our test on one face of a metal, it went from 0.8 to 1.9 N/m with the mesh and the thickness.", "The cut leaves half of one plane on each side, and a face that ends in a whole plane can have very different values.", "The cut breaks 32.9 Ca–Cu (3.14 Å), 16.5 Ca–Ca (3.48 Å) and 8.2 Ca–Y (3.52 Å) bonds per nm², for the two new faces together.", "The slab is bare and stoichiometric. A learned potential (PET-OMat) chose its cut and starting positions, from which r²SCAN relaxed it. A reconstruction may have been missed, and no other thickness was tried."], "structure": {"cell": {"a": 3.485, "c": 10.494}, "sites": [["Ca", "1a", 0, 0, 0], ["Y", "2g", 0, 0, 0.335], ["Cu", "1d", 0.5, 0.5, 0.5], ["Cu", "2h", 0.5, 0.5, 0.186]], "relaxed_in": "r²SCAN", "starting_structure": "a calculated one from the Alexandria database", "slab": {"atoms": 12, "thickness_A": 10.5, "surface_cell": {"a": 4.93, "b": 4.93, "gamma": 90.0}}}, "values": {"surface_energy_J_per_m2": 1.01, "work_function_eV": 2.36, "tensile_surface_stress_averaged_over_directions_N_per_m": 0.3, "outer_atoms_move_out_from_slab_middle_A": {"Ca": -0.33}}, "ground_state": {"method": "r²SCAN", "program": "dft", "energy_above_hull_meV_per_atom": 51, "magnetic_order": "none"}, "notes_on_the_results": {"notes": ["Another cut of this face gives 1.1 J/m², as the mean of its two sides."]}, "run_times": {"this_property": ["The learned potential PET-OMat, first guess at the structure, which DFT may not use (6 atoms): 6 s on 4 vCPUs (AMD EPYC).", "The learned potential PET-OMat, screening and relaxations of candidate slabs, 3 runs (at most 112 atoms): from 32 s (1 face) to 3.8 min (14 faces) on 16 vCPUs, summing to 5.3 min.", "r²SCAN relaxation in a fixed cell, 4 runs (cell with vacuum): from 13 s (12 atoms, 64 k-points, 4 steps) to 2.0 min (48 atoms, 22 k-points, 6 steps) on 16 vCPUs (Intel Xeon), summing to 5.0 min.", "r²SCAN relaxation in a fixed cell (6 atoms, 121 k-points, cell with vacuum, 3 steps): 16 s on 4 vCPUs (Intel Xeon).", "r²SCAN single point, 5 runs: from 17 s (12 atoms, 847 k-points) to 1.8 min (48 atoms, 48 k-points, cell with vacuum) on 16 vCPUs (Intel Xeon), summing to 5.3 min.", "r²SCAN single point, 5 runs: from 14 s (6 atoms, 1,792 k-points) to 84 s (6 atoms, 1,728 k-points) on 4 vCPUs (Intel Xeon), summing to 3.7 min.", "Together these used 4.4 vCPU-hours.", "These runs were for 5 cuts of its faces together."]}}